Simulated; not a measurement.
{"formula": "AuPI3", "space_group": "P-1", "property": "Bader charges", "method": {"name": "r²SCAN+rVV10, with Bader's analysis of the density", "program": "our DFT code", "known_error": "In our tests on over 100 crystals, our DFT code's and VASP's mean charges of an element differed by 0.01 e in the median, and by about 0.3 e at most, in perchlorates, where our DFT code's match a calculation with all the electrons."}, "notes": ["Sites are numbered by element in the order of the structure's list, and are given only where an element's atoms differ by 0.05 e or more.", "A Bader charge is not an oxidation state: in a salt it's usually smaller, and in an alloy it also counts how the atoms share the space.", "Our own script averages the atoms' charges, and gives any maximum of the density on a bond between two like atoms of a non-metal or metalloid to those atoms.", "The values leave out spin–orbit coupling.", "The remaining notes are on the crystal's structure and ground state.", "With spin–orbit coupling a gap in r²SCAN+rVV10 is usually too narrow, so it needn't be nearer the real one than the gap without."], "caution": "The crystal's structure or ground state is in some doubt; see the notes after the results.", "structure": {"cell": {"a": 4.157, "b": 9.291, "c": 9.294, "alpha": 72.5, "beta": 79.69, "gamma": 80.3}, "sites": [["Au", "2i", 0.0371, 0.2893, 0.1038], ["P", "2i", 0.3281, 0.4831, 0.9326], ["I", "2i", -0.0004, 0.7797, 0.5107], ["I", "2i", 0.3715, 0.6328, 0.2946], ["I", "2i", 0.4179, 0.914, 0.8257]], "relaxed_in": "r²SCAN+rVV10", "starting_structure": "a calculated one from the Alexandria database"}, "values": {"mean_charges_e": {"Au": 0.01, "P": 0.21, "I": -0.07}, "charges_of_unlike_sites_e": {"I1": -0.2, "I2": 0.06, "I3": -0.08}, "mean_basin_volumes_Å3": {"Au": 24.2, "P": 17.6, "I": 41.8}}, "ground_state": {"method": "r²SCAN+rVV10", "program": "our DFT code", "energy_above_hull_meV_per_atom": 42, "magnetic_order": "none"}, "notes_on_the_results": {"notes": ["The remaining notes are on the crystal's structure and ground state.", "The crystal's relaxation moved far from the starting structure.", "In our tests on compounds of Rh, Ir, Pd, Pt or Au with oxygen or a halogen, so narrow a gap in r²SCAN+rVV10 was typically 45 to 65% narrower than HSE06's, which may itself be too wide."]}, "run_times": {"this_property": ["Our DFT code, r²SCAN+rVV10 single point with Bader charges (10 atoms, 112 k-points): 21 s on 16 vCPUs (Intel Xeon)."]}}